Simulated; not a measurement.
{"formula": "Ce5YN6", "space_group": "C2/m", "property": "plasma frequency and Fermi velocity", "method": {"name": "r²SCAN", "program": "The DFT code and BoltzTraP2 26.3.1", "known_error": "In our tests on 28 metals, its plasma frequencies missed the measured ones by 13% in the median and were mostly too high, most of all in the magnets Fe and FeSn, at 1.7 and 2.6 times the measured."}, "notes": ["BoltzTraP2 interpolated the bands from 2114 irreducible k-points. The sums over the Fermi surface are at 300 K, without spin–orbit coupling. The plasma frequency is Drude's, unscreened. All electrons are taken to have one mean free path λ, which isn't calculated. Correlations that make electrons heavier are left out.", "These are the figures of the magnetic order that is given, and can change much with that order.", "Where Ce's 4f states lie at the Fermi level, their correlation can make the real velocity and plasma frequency far lower.", "The remaining notes are on the crystal's structure and ground state.", "r²SCAN leaves the 4f electron of trivalent Ce at the Fermi level, which can make an insulator a metal. A partly filled 4f shell has several states in r²SCAN, and a calculation can end in one that is up to 0.1 eV per atom above the lowest.", "r²SCAN can give a metal moments that are too large, or that the real one lacks, and can choose the wrong order."], "caution": "The crystal's structure or ground state is in some doubt; see the notes after the results.", "values": {"plasma_frequency_eV": 2.88, "rms_fermi_velocity_1e5_m_per_s": 2.37, "resistivity_times_mean_free_path_1e-16_ohm_m2": 20.3, "lowest_plasma_frequency_eV": 2.85, "highest_plasma_frequency_eV": 2.9, "resistivity_times_mean_free_path_along_best_axis_1e-16_ohm_m2": 19.9, "resistivity_times_mean_free_path_along_worst_axis_1e-16_ohm_m2": 20.5, "spin_polarisation_of_current_percent": -57}, "structure": {"cell": {"a": 6.184, "b": 10.709, "c": 6.18, "beta": 109.48}, "sites": [["Ce", "2a", 0, 0, 0], ["Ce", "4g", 0, 0.3339, 0], ["Ce", "4h", 0, 0.1667, 0.5], ["Y", "2d", 0, 0.5, 0.5], ["N", "4i", 0.2542, 0, 0.749], ["N", "8j", 0.2469, 0.3353, 0.7469]], "relaxed_in": "r²SCAN", "starting_structure": "a calculated one from the Alexandria database"}, "ground_state": {"method": "r²SCAN", "program": "dft", "energy_above_hull_meV_per_atom": 12, "magnetic_order": "ferromagnetic", "kind_of_order_is_decided_in_this_method": false}, "notes_on_the_results": {"notes": ["The plasma frequency is 2.90 eV at 7° from a, 2.88 along b and 2.85 at 7° from the normal to the ab plane, with a root mean square of 2.88.", "The resistivity times λ is 19.9 × 10⁻¹⁶ Ω m² at 15° from the normal to the bc plane, 20.4 at 15° from c and 20.5 along b, with a harmonic mean of 20.3.", "The mean plasma frequency is 1.33 eV for the majority spin and 2.55 eV for the minority spin, which add in squares. In these sums the two spins have 0.77 and 0.13 states per eV and atom, with root-mean-square velocities of 1.19 and 5.50 × 10⁵ m/s. With one relaxation time, the current's spin polarisation is 57%, in favour of the minority spin.", "The remaining notes are on the crystal's structure and ground state.", "The magnetic order is undecided, since the lowest states are too close to rank with confidence."]}, "run_times": {"this_property": ["r²SCAN single point with band energies, 10 runs (12 atoms, 8×8×8 k-mesh, spin-polarised): from 21 s (bands at 129 k-points) to 93 s (bands at 705 k-points) on 16 vCPUs, summing to 9.3 min.", "BoltzTraP2, band interpolation and Boltzmann transport, 4 runs (12 atoms): from 6 s (13 bands, 129 irreducible k-points) to 24 s (14 bands, 2,114 irreducible k-points) on 4 vCPUs (Intel Xeon), summing to 44 s.", "Together these used 2.5 vCPU-hours."]}}